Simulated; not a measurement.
{"formula": "C12H12O6P2Pb", "space_group": "C2/c", "property": "spin–orbit splittings at the band edges", "method": {"name": "r²SCAN with spin–orbit coupling", "program": "dft", "known_error": "In our tests on 11 semiconductors with no atom heavier than tellurium, r²SCAN's split-off energies were typically 5% under the measured ones (in Carrier and Wei, arXiv:cond-mat/0403409), while its gaps are usually too narrow, and its spin splittings have had only one test against measurement (Sakano et al., arXiv:1205.3005)."}, "notes": ["The bands, and so the gap, were made self-consistent with spin–orbit coupling, with no atom moved.", "The crystal has an inversion, which with time reversal keeps every level twofold, so no band's spins are split.", "Coordinates of k are in the reciprocal axes of the conventional cell.", "The remaining notes are on the crystal's structure and ground state.", "The gap in r²SCAN+rVV10 is typically 20 to 30% too narrow, by our tests."], "structure": {"cell": {"a": 31.244, "b": 5.463, "c": 8.229, "beta": 101.05}, "sites": [["Pb", "4e", 0, 0.079, 0.25], ["H", "8f", 0.0579, 0.3406, 0.5635], ["H", "8f", 0.1121, 0.0323, 0.6496], ["H", "8f", 0.1441, 0.393, 0.3927], ["H", "8f", 0.1899, 0.0875, 0.7738], ["H", "8f", 0.2218, 0.4499, 0.5145], ["H", "8f", 0.2452, 0.2027, 0.2057], ["C", "8f", 0.123, 0.2887, 0.0117], ["C", "8f", 0.1363, 0.0932, 0.1189], ["C", "8f", 0.1541, 0.4534, 0.9747], ["C", "8f", 0.1802, 0.063, 0.1888], ["C", "8f", 0.1979, 0.4219, 0.0441], ["C", "8f", 0.211, 0.2268, 0.1513], ["P", "8f", 0.0664, 0.3303, 0.9231], ["O", "8f", 0.0391, 0.1713, 0.0136], ["O", "8f", 0.0568, 0.2737, 0.7395], ["O", "8f", 0.0575, 0.3869, 0.4432]], "relaxed_in": "r²SCAN+rVV10", "starting_structure": "a measured one from the Crystallography Open Database"}, "values": {"r²SCAN_gap_without_the_coupling_eV": 4.58, "r²SCAN_gap_with_the_coupling_eV": 4.55, "valence_top_at": "near k = (0.02, 0.02, 0.44)", "conduction_bottom_at": "near k = (0.04, 0.38, 0)", "valence_spin_splitting_meV": 0, "valence_spin_splitting_coefficient_α_eV_Å": 0, "conduction_spin_splitting_meV": 0, "conduction_spin_splitting_coefficient_α_eV_Å": 0}, "ground_state": {"method": "r²SCAN+rVV10", "program": "dft", "energy_above_hull_meV_per_atom": 120, "magnetic_order": "none"}, "notes_on_the_results": {"notes": ["Without the coupling, neither edge is a threefold level that lies clear of the other bands, so no split-off energy is given."]}, "run_times": {"this_property": ["r²SCAN single point, 2 runs (66 atoms): 10 s (15 k-points) and 19 s (64 k-points) on 16 vCPUs (AMD EPYC).", "r²SCAN single point with band energies, 3 runs (66 atoms, 15 k-points): from 14 s (bands at 25 k-points) to 28 s (bands at 53 k-points) on 16 vCPUs (AMD EPYC), summing to 63 s.", "r²SCAN+SOC single point with band energies (66 atoms, 15 k-points, with a search for the band edges over many further k-points): 43 s on 16 vCPUs (AMD EPYC).", "Together these used 36 vCPU-minutes."]}}